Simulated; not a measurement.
{"formula": "NiGa2SnO6", "space_group": "R3", "property": "effective masses", "method": {"name": "r²SCAN+U without spin–orbit coupling or phonons, as the bare bands' conductivity masses, averaged over each edge's carriers at 300 K", "program": "The DFT code and BoltzTraP2 26.3.1"}, "notes": ["A carrier's mass is the harmonic mean over directions.", "The distance to the next band is the least at one k-point, among the states within 0.1 eV of the edge.", "The moments are held in their order, which a real crystal may have lost at 300 K. Another order, even of nearly the same energy, can halve or double a heavy mass.", "These masses can depend strongly on the U, and with the same U two codes differed by a quarter in one of our tests. Real carriers in such a crystal may hop as small polarons, which are left out.", "The remaining notes are on the crystal's structure and ground state.", "In our tests on oxides of divalent Mn or Ni, the gap in r²SCAN with a U was mostly too narrow, by up to 1.8 eV.", "r²SCAN+U can choose the wrong magnetic order, or give one to a crystal that really has none."], "caution": "Some of these results are doubtful; see the notes after them.", "structure": {"cell": {"a": 5.116, "c": 13.731}, "sites": [["Ni", "3a", 0, 0, 0], ["Ga", "3a", 0, 0, 0.2107], ["Ga", "3a", 0, 0, 0.7065], ["Sn", "3a", 0, 0, 0.4978], ["O", "9b", 0.0384, 0.3548, 0.7702], ["O", "9b", 0.0421, 0.6845, 0.2697]], "relaxed_in": "r²SCAN+U (U = 2.4 eV on Ni)", "starting_structure": "a calculated one from the Alexandria database"}, "values": {"electron_mass_mₑ": 0.26, "electron_masses_by_direction_mₑ": {"in the ab plane": 0.26, "along c": 0.27}, "electron_density_of_states_mass_mₑ": 0.26, "effective_density_of_conduction_states_at_300_K_per_cm3": 3.3e+18, "distance_to_the_next_conduction_band_of_its_spin_eV": 2.03, "hole_mass_mₑ": 7.9, "hole_masses_by_direction_mₑ": {"in the ab plane": 5.7, "along c": 32}, "hole_density_of_states_mass_mₑ": 13, "effective_density_of_valence_states_at_300_K_per_cm3": 1.2e+21, "distance_to_the_next_valence_band_of_its_spin_eV": 0.0}, "ground_state": {"method": "r²SCAN+U", "program": "dft", "energy_above_hull_meV_per_atom": 76, "magnetic_order": "antiferromagnetic"}, "notes_on_the_results": {"notes": ["The magnetic cell is twice as large as the crystal's primitive cell. That folds the bands, so the next band can be the same one, brought from another wavevector."], "on_the_method": {"known_error": "We have no test on magnets or on bands as narrow as its holes', whose masses depend strongly on the functional and the U, and whose real carriers often hop as small polarons."}}, "run_times": {"this_property": ["r²SCAN+U single point with band energies, 7 runs (20 atoms, 256 k-points, spin-polarised): from 16 s (bands at 1 k-point) to 92 s (bands at 320 k-points) on 16 vCPUs (AMD EPYC), summing to 5.6 min.", "BoltzTraP2, band interpolation and Boltzmann transport (20 atoms, 10 bands, 469 irreducible k-points): 26 s on 4 vCPUs (Intel Xeon).", "Together these used 92 vCPU-minutes."]}}